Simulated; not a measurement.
{"formula": "CoGaSn2Te", "space_group": "P4/mmm", "property": "electric field gradients and quadrupole couplings", "method": {"name": "r²SCAN", "program": "dft", "known_error": "In our tests on 74 crystals, 83 quadrupole couplings of various elements lay typically 10% from the measured ones, and within 25% four times in five, though small ones can be far off."}, "notes": ["The gradients are for atoms at rest. Vzz is the tensor's principal value of largest size. A coupling is the size of eQVzz/h, for the isotope's tabulated quadrupole moment Q (Stone, IAEA, INDC(NDS)-0833, 2021).", "Spin–orbit coupling is left out, which can move the gradients at and beside Sn and Te. In our tests it moved some heavy elements' by next to nothing, and Bi's in Bi₂Se₃ by over half."], "caution": "Some of these results are doubtful; see the notes after them.", "values": {"sites": {"Co": {"Vzz_1e21_V_per_m2": -4.73, "asymmetry": 0.0, "isotope": "59Co", "quadrupole_coupling_size_MHz": 48.1, "highest_NQR_line_MHz": 10.3}, "Ga": {"Vzz_1e21_V_per_m2": -25.1, "asymmetry": 0.0, "Vzz_axis": "along c (towards a neighbouring Co)", "isotope": "69Ga", "quadrupole_coupling_size_MHz": 104, "highest_NQR_line_MHz": 52.0}, "Sn": {"Vzz_1e21_V_per_m2": -51.0, "asymmetry": 0.08}, "Te": {"Vzz_1e21_V_per_m2": 7.86, "asymmetry": 0.0}}}, "structure": {"cell": {"a": 4.98, "c": 4.635}, "sites": [["Co", "1a", 0, 0, 0], ["Ga", "1b", 0, 0, 0.5], ["Sn", "2f", 0, 0.5, 0], ["Te", "1d", 0.5, 0.5, 0.5]], "relaxed_in": "r²SCAN", "starting_structure": "a calculated one from the Alexandria database"}, "ground_state": {"method": "r²SCAN", "program": "dft", "energy_above_hull_meV_per_atom": 139, "magnetic_order": "none"}, "notes_on_the_results": {"notes": ["By Löwdin's projections, Ga's p orbital along the axis of Vzz holds 0.90 electrons, and the two across it 0.45 each on average. These counts move charge from anions to cations, so they compare only between sites with like neighbours, and to about 0.03 electron. In our tests such counts followed large changes of a gradient, but not always those of about 10%.", "At Co, Sn and Te, a coarser mesh of k-points may change the gradient by up to a quarter, or by 0.04 × 10²¹ V/m² where it is small."]}, "run_times": {"this_property": ["r²SCAN single point with electric field gradients, 2 runs (5 atoms): 25 s (1,600 k-points) and 41 s (3,528 k-points) on 4 vCPUs (AMD EPYC).", "r²SCAN single point (5 atoms, 768 k-points): 19 s on 4 vCPUs (AMD EPYC).", "Together these used 5.7 vCPU-minutes."]}}